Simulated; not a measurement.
{"material": "amorphous Hf₄₈Zr₃₁Ta₁₁Al₁₀ oxide", "family": "amorphous high-κ oxides", "design": {"base": "Hf", "second": "Ta", "second_percent": 11, "third": "Al", "third_percent": 10, "fourth": "Zr", "fourth_percent": 31, "nitrogen": 0}, "nominal_atomic_percent": {"Al": 3.33, "Hf": 15.97, "O": 66.72, "Ta": 3.66, "Zr": 10.32}, "method": "One cell of this glass, which learned potentials quenched from the melt and DFT then relaxed. One cell's values scatter about the glass's. Springs kept the hot anions from pairing. So fast a quench leaves more disorder than a real glass has, and the composition may really crystallise or unmix. VASP then calculated the cells in r²SCAN+rVV10 at one k-point, without spin. A cell counts as relaxed if no force is over 0.15 eV/Å. A learned potential proposes how the ions follow a strain or a field, and directions in which it slides are pinned. That can leave one cell's modulus a fifth too high. The moduli are Voigt's averages, an upper bound. Neighbours are counted within 1.32 times the cation's usual distance to its three nearest anions, and their means are over the cations. The mean bond length averages each kind of bond's median. The formation energy is from the elements' crystals and molecules, whose runs had their own cutoff and k-meshes, with no correction. The electrons' responses are plain r²SCAN's. The spectrum is of independent electrons on a finer mesh, with the empty bands raised by HSE06's shift. Tauc's line is fitted where α is 30,000 to 200,000 per cm, and no gap is given where it ends well below the cells' lowest transitions. The index is at 633 nm, from ε∞ in a finite field, with that spectrum's dispersion.", "check_against_measurements": {"summary": "Against measurements on dense films and bulk glasses of oxides and oxynitrides, this method's mean error, and its root-mean-square error in a change, were: density 1% low and 5% (45 cases); Young's modulus 18% low and 21% (29 cases); index 1% high and 3% (34 cases); dielectric constant κ 3% low and 37% (76 cases); Tauc gap 13% low and 23% (31 cases, and 1 with no value). Over amorphous materials of all sorts, they were 1% high and 2% for 50 bond lengths, and 1% high and 13% for 53 coordination numbers. No formation energy or thermal conductivity was compared.", "properties": {"density": {"bar": "met", "least_change_taken_as_resolved": "12%"}, "Young's modulus": {"bar": "missed, with an error in a change of 21% (23% among films), against a bar of 11% and 64% for predicting no change", "least_change_taken_as_resolved": "26%"}, "refractive index": {"bar": "missed, with an error in a change of 4.1% among films, against a bar of 3.5% and 19% for predicting no change", "least_change_taken_as_resolved": "7%"}, "dielectric constant κ": {"bar": "missed, with an error in a change of 37% (45% among films), against a bar of 15% and 90% for predicting no change", "least_change_taken_as_resolved": "57%"}, "Tauc gap": {"bar": "missed, with an error in a change of 23%, against a bar of 9% and 39% for predicting no change", "least_change_taken_as_resolved": "26%"}, "mean bond length": {"bar": "missed, with an error in a change of 2.7% among films, against a bar of 2% and 22% for predicting no change", "least_change_taken_as_resolved": "4%"}, "mean coordination number": {"bar": "missed, with an error in a change of 13% (15% among films), against a bar of 10% and 69% for predicting no change", "least_change_taken_as_resolved": "17%"}}}, "known_limit": "In the comparison with measurements, five of nine films with much La or Zr had a calculated κ of 1.6 to 1.8 times the measured one, though two of LaLuO₃ had a third too little. So a rise in κ that comes from adding either may not be real.", "atoms_in_the_cell": {"Al": 4, "Hf": 16, "O": 68, "Ta": 4, "Zr": 10}, "density_g_per_cm3": 7.785, "youngs_modulus_gpa": 163.941, "mean_coordination": 6.441, "mean_bond_length_angstrom": 2.085, "formation_energy_ev_per_atom": -3.568, "static_dielectric_constant": 21.139, "refractive_index": 2.126, "tauc_gap_ev": 4.882, "bulk_modulus_gpa": 155.695, "shear_modulus_gpa": 61.888, "electronic_dielectric_constant": 4.376, "hse06_gap_between_levels_at_gamma_ev": 4.73, "failures": [], "structure_from_the_learned_potential": {"cubic_cell_side_angstrom": 10.69, "positions_angstrom": {"Al": [[9.234, 2.377, 6.487], [0.746, 4.447, 7.919], [4.345, 5.076, 1.529], [7.094, 6.112, 3.212]], "Hf": [[6.259, 2.041, 4.437], [2.108, 0.315, 0.239], [0.588, 7.438, 8.858], [1.821, 5.567, 4.264], [1.25, 9.367, 5.34], [3.531, 10.607, 3.521], [2.693, 3.151, 9.524], [2.869, 2.801, 2.761], [10.235, 0.904, 3.421], [10.113, 6.414, 1.064], [10.553, 2.597, 0.269], [2.384, 7.701, 1.926], [10.57, 0.176, 8.362], [7.486, 4.01, 1.252], [9.586, 6.737, 5.847], [4.976, 7.793, 4.329]], "O": [[3.168, 10.244, 5.521], [9.789, 3.446, 7.774], [4.64, 3.112, 1.782], [3.962, 1.342, 7.19], [0.366, 0.442, 1.408], [8.627, 10.601, 2.052], [10.55, 5.107, 4.88], [3.621, 1.464, 10.13], [8.669, 5.495, 2.348], [2.949, 4.827, 2.609], [9.82, 2.752, 2.318], [7.217, 3.415, 3.282], [1.901, 5.853, 8.358], [6.797, 7.833, 3.011], [6.928, 3.918, 7.939], [7.125, 2.2, 0.729], [7.017, 4.938, 10.168], [9.772, 8.643, 7.74], [1.076, 0.386, 6.765], [1.112, 7.046, 0.094], [9.667, 8.297, 1.336], [4.551, 9.072, 2.802], [0.646, 7.484, 5.223], [10.158, 2.299, 4.96], [2.075, 3.531, 4.561], [10.332, 5.872, 7.633], [0.803, 3.987, 9.685], [6.447, 7.457, 9.653], [9.019, 0.764, 7.151], [4.348, 3.635, 8.389], [9.299, 6.781, 9.745], [4.069, 6.917, 1.141], [1.752, 2.703, 0.983], [9.322, 4.276, 0.133], [5.912, 9.985, 0.751], [1.184, 1.417, 9.429], [6.022, 9.618, 4.865], [6.005, 1.46, 9.213], [2.818, 5.733, 5.973], [8.112, 5.673, 4.769], [0.467, 9.562, 9.873], [9.512, 1.044, 10.063], [4.372, 8.139, 6.258], [7.885, 6.373, 7.459], [7.903, 0.7, 4.247], [5.429, 3.387, 5.788], [3.15, 7.113, 3.769], [3.289, 0.856, 1.799], [6.936, 9.222, 7.439], [2.882, 9.178, 0.48], [10.158, 10.135, 4.794], [1.896, 8.298, 7.452], [4.47, 9.603, 8.767], [3.877, 4.586, 10.536], [5.663, 0.845, 2.829], [4.021, 1.798, 4.36], [8.324, 9.434, 9.895], [1.581, 1.109, 3.881], [6.082, 5.36, 1.892], [8.448, 8.23, 5.266], [0.82, 6.428, 2.536], [5.708, 5.957, 4.455], [5.137, 5.888, 7.265], [1.883, 9.291, 3.31], [1.898, 3.195, 7.422], [6.342, 0.987, 6.391], [3.996, 6.996, 9.172], [7.971, 3.264, 5.652]], "Ta": [[3.283, 6.879, 7.341], [5.624, 2.358, 7.694], [9.555, 10.01, 0.521], [7.88, 8.099, 8.622]], "Zr": [[5.277, 5.351, 9.224], [8.071, 10.056, 5.8], [6.558, 5.005, 6.076], [8.651, 4.882, 8.839], [4.865, 10.091, 6.908], [6.75, 9.839, 2.72], [4.738, 8.513, 10.436], [5.352, 1.374, 0.668], [2.381, 1.897, 5.882], [9.168, 3.916, 4.0]]}}, "structure_relaxed_by_dft": {"cubic_cell_side_angstrom": 10.665, "positions_angstrom": {"Al": [[9.215, 2.368, 6.472], [0.749, 4.443, 7.895], [4.342, 5.06, 1.537], [7.084, 6.099, 3.208]], "Hf": [[6.229, 2.043, 4.419], [2.112, 0.322, 0.227], [0.589, 7.427, 8.85], [1.812, 5.551, 4.263], [1.245, 9.342, 5.332], [3.527, 10.588, 3.509], [2.69, 3.161, 9.514], [2.856, 2.793, 2.748], [10.206, 0.895, 3.4], [10.1, 6.371, 1.063], [10.527, 2.582, 0.256], [2.374, 7.679, 1.921], [10.532, 0.172, 8.342], [7.473, 3.995, 1.257], [9.557, 6.722, 5.838], [4.959, 7.773, 4.302]], "O": [[3.145, 10.242, 5.506], [9.77, 3.432, 7.759], [4.642, 3.112, 1.779], [3.955, 1.343, 7.169], [0.37, 0.449, 1.393], [8.625, 10.562, 2.059], [10.524, 5.087, 4.902], [3.62, 1.47, 10.094], [8.652, 5.477, 2.347], [2.94, 4.822, 2.604], [9.791, 2.745, 2.305], [7.197, 3.418, 3.282], [1.907, 5.839, 8.355], [6.783, 7.813, 2.994], [6.918, 3.912, 7.924], [7.134, 2.174, 0.741], [6.998, 4.913, 10.154], [9.743, 8.63, 7.723], [1.064, 0.395, 6.749], [1.122, 7.018, 0.1], [9.668, 8.261, 1.333], [4.534, 9.045, 2.775], [0.644, 7.463, 5.207], [10.133, 2.282, 4.948], [2.039, 3.517, 4.536], [10.313, 5.862, 7.622], [0.788, 3.983, 9.657], [6.428, 7.429, 9.639], [8.993, 0.759, 7.131], [4.345, 3.634, 8.376], [9.276, 6.767, 9.723], [4.068, 6.898, 1.146], [1.76, 2.692, 0.96], [9.296, 4.262, 0.139], [5.915, 9.967, 0.742], [1.175, 1.418, 9.407], [5.995, 9.603, 4.837], [6.012, 1.445, 9.19], [2.811, 5.709, 5.97], [8.093, 5.664, 4.753], [0.466, 9.523, 9.845], [9.486, 1.034, 10.026], [4.34, 8.126, 6.223], [7.876, 6.366, 7.432], [7.886, 0.712, 4.227], [5.41, 3.383, 5.784], [3.136, 7.095, 3.763], [3.288, 0.852, 1.783], [6.909, 9.199, 7.416], [2.871, 9.153, 0.484], [10.134, 10.113, 4.784], [1.883, 8.293, 7.434], [4.457, 9.576, 8.75], [3.866, 4.588, 10.521], [5.641, 0.836, 2.825], [4.009, 1.812, 4.344], [8.301, 9.407, 9.88], [1.581, 1.111, 3.848], [6.073, 5.355, 1.895], [8.428, 8.216, 5.246], [0.808, 6.398, 2.542], [5.69, 5.941, 4.444], [5.127, 5.891, 7.255], [1.875, 9.266, 3.302], [1.898, 3.194, 7.399], [6.33, 0.984, 6.364], [3.976, 6.99, 9.164], [7.954, 3.261, 5.646]], "Ta": [[3.278, 6.867, 7.329], [5.617, 2.358, 7.676], [9.548, 9.969, 0.52], [7.862, 8.073, 8.596]], "Zr": [[5.259, 5.356, 9.219], [8.049, 10.043, 5.781], [6.541, 5.0, 6.059], [8.632, 4.856, 8.829], [4.845, 10.07, 6.89], [6.74, 9.813, 2.71], [4.727, 8.497, 10.435], [5.354, 1.366, 0.658], [2.366, 1.893, 5.868], [9.156, 3.903, 3.996]]}}, "run_times": ["melt and quench on the learned potential PET-MAD-S 1.6 (with VASP's single points, to correct its pressure), 6 runs (97 to 102 atoms): 5,902 to 11,372 s each on 4 vCPUs (AMD EPYC).", "r²SCAN+rVV10 relaxation in VASP, 6 runs (97 to 102 atoms): 304 to 924 s each on 16 vCPUs (AMD EPYC, Intel Xeon).", "r²SCAN response to a field in VASP, 4 runs (97 to 102 atoms): 861 to 1,889 s each on 16 vCPUs (AMD EPYC, Intel Xeon).", "r²SCAN+rVV10 force constants in VASP, 4 runs (97 to 102 atoms): 627 to 899 s each on 16 vCPUs (AMD EPYC, Intel Xeon).", "r²SCAN+rVV10 elastic constants in VASP, 6 runs (97 to 102 atoms): 702 to 1,157 s each on 16 vCPUs (AMD EPYC, Intel Xeon).", "HSE06 levels in VASP, 4 runs (97 to 102 atoms): 186 to 366 s each on 16 vCPUs (AMD EPYC, Intel Xeon).", "r²SCAN optical spectrum in VASP, 4 runs (97 to 102 atoms): 479 to 692 s each on 16 vCPUs (AMD EPYC, Intel Xeon)."]}